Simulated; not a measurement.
{"formula": "CrMoSe2S2", "space_group": "P-6m2", "property": "lattice thermal conductivity", "of": {"temperature_K": 300}, "method": {"name": "the phonons' Boltzmann equation with three-phonon, four-phonon and isotope scattering but none by spins, and wave-like tunnelling between branches, on forces from r²SCAN+rVV10", "program": "The DFT code, phono3py 4.13 and FourPhonon 1.3, with our own scripts for the force constants", "known_error": "In our test of r²SCAN+rVV10 near 300 K on 14 crystals of layers or chains, and none of molecules, it was typically a factor of 1.4 from the measured value, and mostly too high. None of those was a metal or a magnet, or held hydrogen."}, "notes": ["The conductivity is a mean over directions, for the perfect lattice as it is at 0 K, whether or not that survives to this temperature.", "The force constants were fitted to the forces in 32 randomly displaced supercells, without the long-range forces of Born charges, for which the crystal's gap in r²SCAN+rVV10 is too narrow.", "Across weak bonds the value is the least sure: in three layered crystals, other random supercells moved it by 11 to 24%, and the ratio of the best direction to the worst by up to 37%.", "The strongest bonds set the cubic forces' share, which says little of a loosely held atom.", "The carriers' medians are weighted by the heat that each mode carries, and that of the free path needn't be the product of the other two. These medians follow whichever modes still carry the heat, so more scattering can raise them.", "The carriers' speed along a direction is only its part that way, and the figures that name no direction are of the mean.", "Branches are counted from the lowest at each wavevector.", "The phonons' mesh has 2,205 wavevectors, and a listed mode's share of the heat is that of all its equivalent wavevectors together. The modes nearest Γ also stand for the longer waves that the mesh misses, so their shares, and those of the lowest frequencies, depend on the mesh.", "The grains' walls are taken to scatter every phonon. The values by axis within one grain include tunnelling.", "The crystal is taken as perfectly ordered, and any mixing of its elements on one kind of site, as in a solid solution, would usually lower the conductivity, and greatly if their masses differ widely.", "The heat capacity and the diffusivity too are the vibrations' alone.", "Wavevectors q are in the reciprocal axes of the conventional cell.", "The remaining notes are on the crystal's structure and ground state.", "r²SCAN+rVV10 can choose the wrong magnetic order, or give one to a crystal that really has none."], "caution": "The crystal's structure or ground state is in some doubt; see the notes after the results.", "structure": {"cell": {"a": 3.221, "c": 12.692}, "sites": [["Cr", "1a", 0, 0, 0], ["Mo", "1d", "1/3", "2/3", 0.5], ["Se", "2h", "1/3", "2/3", 0.1254], ["S", "2g", 0, 0, 0.3786]], "relaxed_in": "r²SCAN+rVV10", "starting_structure": "a calculated one, made by putting other elements into a structure from the Materials Project or the Crystallography Open Database and relaxing it with the learned potential PET-OMat"}, "values": {"conductivity_W_per_m_K": 42, "conductivity_by_axis_W_per_m_K": {"a": 62, "b": 62, "c": 1.5}, "isotopically_pure_conductivity_W_per_m_K": 48, "conductivity_in_100_nm_grains_W_per_m_K": 19, "conductivity_by_axis_within_one_100_nm_grain_W_per_m_K": {"a": 28, "b": 28, "c": 0.53}, "frequency_below_which_heat_is_carried_in_100_nm_grains_cm-1": {"50%": 101, "90%": 169}, "percent_of_heat_by_the_lowest_three_branches_in_100_nm_grains": 44, "lattice_thermal_diffusivity_mm2_per_s": 22, "isochoric_heat_capacity_MJ_per_m3_K": 1.92, "heat_carriers": {"median_free_path_nm": 120, "median_speed_km_per_s": 3.2, "median_lifetime_ps": 31, "percent_of_heat_capacity_that_carries_half_the_heat": 4.7}, "heat_carriers_along_the_best_direction": {"median_speed_km_per_s": 2.7, "median_lifetime_ps": 31, "percent_of_heat_capacity_that_carries_half_the_heat": 2.8}, "heat_carriers_along_the_worst_direction": {"median_speed_km_per_s": 1.4, "median_lifetime_ps": 79, "percent_of_heat_capacity_that_carries_half_the_heat": 0.09}, "frequency_below_which_heat_is_carried_cm-1": {"50%": 90, "90%": 151}, "percent_of_heat_by_frequency_cm-1": {"0 to 20": 3, "20 to 40": 12, "40 to 60": 13, "60 to 80": 14, "80 to 100": 17, "100 to 120": 14, "120 to 140": 13, "140 to 160": 7, "160 to 180": 4, "over 180": 4}, "percent_of_heat_by_branch": {"1": 15, "2": 13, "3": 20, "4": 16, "5": 13, "6": 16, "7 to 18": 7}, "modes_that_carry_the_most_heat": [{"branch": 3, "at": "q = (1/21, 0, 1/5)", "equivalent_wavevectors": 12, "frequency_cm-1": 31, "speed_km_per_s": 4.4, "lifetime_ps": 130, "percent_of_heat": 2.0}, {"branch": 3, "at": "q = (1/21, 0, 0)", "equivalent_wavevectors": 6, "frequency_cm-1": 31, "speed_km_per_s": 4.8, "lifetime_ps": 140, "percent_of_heat": 1.5}, {"branch": 2, "at": "q = (1/21, 0, 1/5)", "equivalent_wavevectors": 12, "frequency_cm-1": 21, "speed_km_per_s": 2.9, "lifetime_ps": 170, "percent_of_heat": 1.2}, {"branch": 6, "at": "q = (2/21, 1/21, 2/5)", "equivalent_wavevectors": 24, "frequency_cm-1": 97, "speed_km_per_s": 5.7, "lifetime_ps": 31, "percent_of_heat": 1.2}, {"branch": 6, "at": "q = (2/21, 1/21, 1/5)", "equivalent_wavevectors": 24, "frequency_cm-1": 97, "speed_km_per_s": 5.7, "lifetime_ps": 30, "percent_of_heat": 1.2}, {"branch": 2, "at": "q = (1/21, 0, 0)", "equivalent_wavevectors": 6, "frequency_cm-1": 19, "speed_km_per_s": 3.1, "lifetime_ps": 270, "percent_of_heat": 1.2}, {"branch": 6, "at": "q = (1/21, 1/21, 2/5)", "equivalent_wavevectors": 12, "frequency_cm-1": 67, "speed_km_per_s": 5.9, "lifetime_ps": 46, "percent_of_heat": 1.0}, {"branch": 6, "at": "q = (1/7, 1/21, 1/5)", "equivalent_wavevectors": 24, "frequency_cm-1": 127, "speed_km_per_s": 5.2, "lifetime_ps": 28, "percent_of_heat": 1.0}], "heat_capacity_weighted_anharmonic_linewidth_percent_of_frequency": 0.41, "cubic_forces_at_classical_thermal_displacements_percent_of_harmonic": 14, "four_phonon_percent_of_heat_carrying_phonons_scattering": 3, "tunnelling_percent_of_conductivity": 0}, "ground_state": {"method": "r²SCAN+rVV10", "program": "dft", "energy_above_hull_meV_per_atom": 89, "magnetic_order": "antiferromagnetic"}, "notes_on_the_results": {"notes": ["The forces are those of the antiferromagnetic state that was calculated, at 0 K. Its spins then have less symmetry than the crystal, so the fit averages the force constants over their domains, and misses the harmonic forces by 3.5%. Heat that the spins carry is left out, and so is their scattering of phonons. That scattering would lower the lattice's part, above all where the spins are disordered. In our test at 300 K, MnF₂, MnO and MnTe, and NiO and Fe₂O₃ with a U, came out at 0.7 to 1.4 times their measured conductivities, but Cr₂O₃ at 3.4 times.", "The conductivity would be 4% higher without four-phonon scattering, and 19% lower in the relaxation-time approximation.", "Our own correction for the longest sound waves, which phono3py's mesh samples poorly, gives 3% of the conductivity.", "By the fitted force constants, the lowest optical mode at Γ is 26 cm⁻¹, moving the atoms mostly perpendicular to c, with 34% of its kinetic energy on Mo, 32% on Se, 23% on S and 11% on Cr; and the lowest mode of the waves that double the cell, at A, is 17 cm⁻¹, moving the atoms mostly perpendicular to c, with 75% of its kinetic energy on Se and 25% on Cr. Under 40 cm⁻¹ the fit can be off by tens of cm⁻¹, and can hide a weak instability. A mode can be low because its atoms are heavy, so these shares needn't show which atom is held most loosely.", "A separate calculation of its harmonic spectrum, by frozen waves, found no imaginary mode at its own wavevectors.", "The remaining notes are on the crystal's structure and ground state.", "The crystal's relaxation moved far from the starting structure.", "The crystal's relaxation began in space group Amm2 with 6 atoms in the primitive cell, and ended within 0.03 Å of the higher symmetry of space group P-6m2.", "Calculated moments can open a gap as narrow as this crystal's in one that is really a metal, as r²SCAN's do in TaSe₂, though a real gap may also be wider."]}, "run_times": {"this_property": ["Drawing of randomly displaced supercells: 2 s on 4 vCPUs (AMD EPYC).", "r²SCAN+rVV10 single point, 34 runs (spin-polarised): from 65 s (72 atoms, 12 k-points) to 4.8 min (120 atoms, 12 k-points) on 16 vCPUs, summing to 97 min.", "r²SCAN+rVV10 single point, 2 runs (120 atoms, 36 k-points, spin-polarised): 5.5 to 6.8 min each on 32 vCPUs (AMD EPYC).", "phono3py and FourPhonon, phonon Boltzmann transport with three-phonon scattering and randomly sampled four-phonon processes, after a fit of force constants to given forces (6 atoms, 2,205 three-phonon q-points): 3.9 min on 16 vCPUs (AMD EPYC).", "Together these used 33 vCPU-hours."]}}